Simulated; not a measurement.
{"fragment": "Al(CH3CH(CH2)CH3)3", "formula": "AlC12H27", "abbreviations": {"CH3CH(CH2)CH3": "isobutyl, C4H9"}, "face": "CoAl(110)", "about": "Part of a network of reactions for the thermal atomic layer deposition of CoAl on itself. The slab was cut from the crystal at rev-vdW-DF2's lattice (a = 2.839 Å), and is 6.2 Å thick, with its lowest 50% of atoms held and Al and Co outermost. It's the face that NiAl and RhAl have lowest in rev-vdW-DF2, and its surface energy is 5% above that of CoAl's own lowest, (210), at the middle of the film's range of chemical potentials. In rev-vdW-DF2's tests of this slab with Cl, CO and an adatom, a finer k-mesh than the energies' moved an energy of adsorption by up to 0.02 eV (0.8%), a wider cell (where the site was the same) by 0.006 eV (0.3%), and more held layers by 0.04 eV (1.9%), where the percentages are of those energies' mean size. The clean slab has no moment in rev-vdW-DF2, but r²SCAN+rVV10 has a magnetic state that is 41 meV an atom lower, which isn't used.", "method": "Plane-wave PAW DFT. rev-vdW-DF2 made the structures and vibrations, from starts that learned potentials proposed, and r²SCAN+rVV10, optB88-vdW and RPBE are single points on those structures. optB88-vdW is close kin to rev-vdW-DF2, so their agreement shows little, and RPBE has no dispersion, so it binds large fragments too weakly. A star marks what is adsorbed. Each fragment is alone in its cell on a clean face, where a film that grows is crowded and rough. Energies are electronic, with no zero-point energy unless they say so. The slab is Al56Co56, with its lowest 56 atoms held, in a cell of 1.60 nm² by 25 Å, with a dipole correction. Its k-mesh is 2×2 shifted for structures and 2×2 shifted for energies, which are extrapolated from a Gaussian smearing of 0.2 eV. Each energy had a search for lower electronic states. rev-vdW-DF2's also tested for a magnet, and the other methods have spin only where it found one. Free molecules and solids were relaxed in rev-vdW-DF2 too, in cells and meshes of their own, and each method has one cutoff for them and the slab. Atoms count as bonded within 1.22 times the sum of their covalent radii plus 0.1 Å, and hollows of different stacking aren't told apart. Wavenumbers are with the slab held still, so by the reduced mass the stretch of a bond to one of its atoms is too low, by up to about half where that atom is much the lighter.", "search": "The learned potential PET-MAD relaxed 112 starts, which were made by bringing the free molecule down onto the face, and as that could put its centre on the slab, 72 more that were docked. It then tried 96 changes to the lowest. Another learned potential relaxed 144 more starts. DFT relaxed 4 of the proposed structures.", "known_errors": ["Against 9 binding energies of H, O and small molecules on Ru, Rh and Ir, derived from measurements, the mean absolute error was 0.33 eV (29% of the mean size) in rev-vdW-DF2, 0.49 (43%) in r²SCAN+rVV10, 0.33 (29%) in optB88-vdW and 0.29 (25%) in RPBE. In rev-vdW-DF2, all of them were too strong. RPBE's error is mostly that of NH₃ and two alkanes, which it binds too weakly or not at all. In rev-vdW-DF2, 7 differences between them of over 0.2 eV (0.61 on average) were 25% off, and 100% had the right sign. So rev-vdW-DF2 missed our pass mark (0.2 eV and 25%, with differences under 50% off and 85% right in sign). Trends between faces are barely tested. No measured case had a halogen, a precursor or a large ligand, or was on Mo or a compound.", "In all 26 whole reactions that were checked against tabulated enthalpies (of metal halides, carbonyls and RuO₄), all four methods put the way from the gaseous precursor to the film too far uphill, by a mean 1.6 to 1.9 eV a molecule (47% to 57% of the mean size). Their spread doesn't show this error, and how it's shared among the steps is unknown.", "A random 75 early fragments were searched again, about three times as hard and from another seed. In rev-vdW-DF2 that found a state over 0.1 eV lower (3% of a mean formation energy) in 6 of them, by at most 0.8 eV. The larger ones among them had had about 50 to 65 starts on PET-MAD, where later ones have 112."], "adsorption_energy_eV": {"reaction": "Al(CH3CH(CH2)CH3)3(g) → Al(CH3CH(CH2)CH3)3*", "rev-vdW-DF2": -1.84, "r²SCAN+rVV10": -2.13, "optB88-vdW": -1.87, "RPBE": 0.48, "range": "2.61 eV, 165% of their mean size (0.29 eV without RPBE)", "signs": "differ, but only by RPBE's"}, "formation_energy_eV": {"reaction": "Al(solid) + 12 CH4(g) → Al(CH3CH(CH2)CH3)3* + 10.5 H2(g)", "rev-vdW-DF2": 5.96, "r²SCAN+rVV10": 6.64, "optB88-vdW": 5.71, "RPBE": 10.13, "range": "4.42 eV, 62% of their mean size (0.93 eV without RPBE)", "signs": "agree"}, "desorption": {"about": "Whole, by detailed balance with an ideal gas, assuming that every collision sticks with no barrier, on 15 sites a nm². It may react sooner. The adsorbate's atoms vibrate harmonically on a rigid slab, with imaginary modes and those under 50 cm⁻¹ raised to that, which understates the entropy of what is loosely bound.", "°C": [200, 300, 400], "rev-vdW-DF2_zero_point_change_on_adsorbing_eV": -0.12, "free_energy_of_adsorption_at_10_Pa_eV": {"rev-vdW-DF2": [-0.42, -0.11, 0.2], "r²SCAN+rVV10": [-0.71, -0.4, -0.09], "optB88-vdW": [-0.45, -0.13, 0.18]}, "log10_rate_constant_per_s": {"rev-vdW-DF2": [-0.7, 2.8, 5.2], "r²SCAN+rVV10": [-3.8, 0.2, 3.0], "optB88-vdW": [-1.0, 2.5, 5.0], "range": [3.1, 2.6, 2.2]}, "unbound_at_this_structure_or_too_weakly_bound_for_a_rate_in": ["RPBE"]}, "in_rev-vdW-DF2": {"bonded": "Al to 1 Al and 2 Co; C to 1 Co; H to 1 Co", "bonds_to_the_slab_Å": {"Al1–Co(s)": [2.62, 2.75], "Al1–Al(s)": [2.78], "C15–Co(s)": [2.35], "H16–Co(s)": [1.73]}, "own_bonds_Å": {"Al1–C2": 2.03, "C2–C5": 1.53, "C5–C7": 1.53, "C5–C11": 1.53, "Al1–C15": 2.04, "C15–H16": 1.18, "C15–C18": 1.55, "C18–C20": 1.53, "C18–C24": 1.53, "Al1–C28": 2.07, "C28–C31": 1.52, "C31–H32": 1.16, "C31–C33": 1.52, "C31–C37": 1.53}, "bader_charge_e": -0.08, "bader_charges_e": {"Al1": 2.11, "C2": -0.62, "C5": 0.07, "C7": 0.02, "C11": 0.02, "C15": -0.68, "C18": 0.08, "C20": 0.0, "C24": 0.03, "C28": -0.64, "C31": 0.07, "C33": 0.01, "C37": 0.02}, "work_function_eV": {"clean": 5.01, "with_it": 4.51}, "d_band_centre_of_the_bonded_atoms_when_clean_eV": -0.72, "largest_move_of_a_slab_atom_Å": 0.2, "wavenumbers_cm-1": "24 39 44 56 67 76 89 96 96 109 116 120 132 154 180 191 208 219 227 250 251 254 274 284 303 340 351 367 378 394 413 422 437 532 543 557 585 611 634 806 808 815 862 889 891 914 926 928 931 935 942 957 989 1013 1035 1046 1055 1091 1121 1123 1124 1146 1151 1152 1187 1201 1207 1235 1269 1276 1295 1301 1327 1340 1342 1355 1359 1360 1371 1380 1382 1394 1419 1421 1424 1425 1432 1436 1440 1442 1443 1444 1448 2050 2263 2702 2726 2849 2853 2893 2907 2912 2914 2915 2919 2926 2936 2941 2944 2975 2981 2982 2983 2986 2988 2993 2993 2999 3004 3012", "structure_Å": "Al1 0.00 0.00 2.16; C2 1.72 -0.08 3.23; H3 2.29 0.83 2.95; H4 1.33 0.13 4.26; C5 2.68 -1.27 3.31; H6 2.88 -1.64 2.27; C7 4.03 -0.87 3.89; H8 4.49 -0.06 3.30; H9 3.92 -0.51 4.92; H10 4.74 -1.72 3.90; C11 2.09 -2.46 4.08; H12 1.83 -2.16 5.11; H13 1.18 -2.85 3.60; H14 2.82 -3.28 4.14; C15 -1.20 -1.64 2.32; H16 -1.71 -2.14 1.38; H17 -0.55 -2.47 2.64; C18 -2.42 -1.56 3.27; H19 -2.99 -0.64 3.04; C20 -3.36 -2.76 3.09; H21 -2.85 -3.70 3.32; H22 -4.26 -2.68 3.71; H23 -3.71 -2.83 2.03; C24 -1.94 -1.50 4.72; H25 -1.39 -2.41 4.99; H26 -1.27 -0.64 4.90; H27 -2.80 -1.41 5.41; C28 -1.18 1.56 2.85; H29 -2.24 1.38 2.58; H30 -1.11 1.28 3.92; C31 -0.90 3.05 2.77; H32 -0.92 3.36 1.66; C33 0.48 3.43 3.29; H34 0.68 4.51 3.16; H35 1.28 2.88 2.76; H36 0.56 3.19 4.36; C37 -1.99 3.89 3.44; H38 -2.98 3.65 3.02; H39 -2.02 3.68 4.52; H40 -1.81 4.97 3.30; Al(s) -1.16 1.24 -0.05; Co(s) -1.17 -1.25 0.00; Co(s) 1.16 0.40 -0.15"}, "doubts": ["Some of these results are doubtful; see the notes after them."], "notes_on_the_results": {"doubts": ["In DFT 2 of its 4 starts didn't stay whole, and the lowest of those became Al(CH3CH(CH2)CH3)2* + CH3CH(CH2)CH3*, so this minimum may be a high and short-lived one, whose energy is no guide to how strongly the face binds it."]}, "run_times": ["a search for a fragment's poses with the learned potential PET-MAD (152 atoms): 3,046 s on 16 vCPUs (AMD EPYC).", "relaxations with a learned potential, and not DFT (152 atoms): 35 s on one shared H100.", "rev-vdW-DF2 relaxation of a slab, 5 runs (112 to 152 atoms): 90 to 1,106 s each on 16 vCPUs (AMD EPYC).", "rev-vdW-DF2 single point on a slab, with a search for lower electronic states, 3 runs (112 to 152 atoms): 39 to 1,804 s each on 16 vCPUs (AMD EPYC).", "r²SCAN+rVV10 single point on a slab, with a search for lower electronic states, 2 runs (112 to 152 atoms): 229 to 326 s each on 16 vCPUs (AMD EPYC).", "optB88-vdW single point on a slab, with a search for lower electronic states, 2 runs (112 to 152 atoms): 59 to 73 s each on 16 vCPUs (AMD EPYC).", "RPBE single point on a slab, with a search for lower electronic states, 2 runs (112 to 152 atoms): 37 to 53 s each on 16 vCPUs (AMD EPYC).", "rev-vdW-DF2 force constants of an adsorbate by finite differences in the DFT code, 7 runs (152 atoms): 767 to 1,513 s each on 16 vCPUs (AMD EPYC)."]}